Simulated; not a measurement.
{"formula": "Li2TeO4", "space_group": "P4_122", "property": "Pockels effect", "method": {"name": "r²SCAN perturbation theory for χ⁽²⁾, the Raman tensors, the Born charges and the vibrations at Γ, in a clamped cell at 0 K and at low optical frequency", "program": "The DFT code, with our own scripts for combining those by Veithen, Gonze and Ghosez's formula", "known_error": "In our tests on ten bulk crystals with gaps over 1.5 eV in r²SCAN, a main entry was typically 16% from the measured one and 0.6 to 1.3 times it, but three or four times off against films of AlN and GaN, and other entries were rougher."}, "notes": ["r is in Voigt's notation, with x, y and z along a, b and c. Symmetry gives the entries that aren't listed, and all change sign in the inverted crystal.", "Each largest value is over all polarisations of the light and directions of the field. The field's sense, which isn't given, is the one that makes r positive, and its parts' signs follow that.", "A field E changes the refractive index n by −n³rE/2.", "The values leave out spin–orbit coupling.", "The remaining notes are on the crystal's structure and ground state.", "The gap in r²SCAN is typically 20 to 30% too narrow, by our tests."], "structure": {"cell": {"a": 6.036, "c": 8.305}, "sites": [["Li", "4a", 0, 0.2076, 0], ["Li", "4c", 0.2455, 0.2455, 0.375], ["Te", "4b", 0.5, 0.2299, 0], ["O", "8d", 0.0309, 0.2683, 0.7446], ["O", "8d", 0.2751, 0.4808, 0.9841]], "relaxed_in": "r²SCAN", "starting_structure": "a calculated one from the Materials Project"}, "values": {"largest_r_pm_per_V": 0.04, "largest_n3r_pm_per_V": 0.22, "largest_n3r_over_the_permittivity_along_the_field_pm_per_V": 0.03, "of_the_largest_r": {"light_polarised": "at θ = 46° from z, at any φ", "field": "at θ = 90° from z and at the light's φ plus 90°", "electrons_part_pm_per_V": 0.0, "ions_part_pm_per_V": 0.04, "clamped_permittivity_along_the_field": 7.29, "vibrations_that_give_most": [{"frequency_cm-1": 397, "part_pm_per_V": 0.24, "kinetic_energy": "65% on Li and 33% on O"}, {"frequency_cm-1": 336, "part_pm_per_V": -0.22, "kinetic_energy": "86% on O"}, {"frequency_cm-1": 267, "part_pm_per_V": -0.22, "kinetic_energy": "88% on O"}]}, "r_pm_per_V": {"r41": -0.04}, "electrons_parts_pm_per_V": {"r41": 0.0}, "ions_parts_pm_per_V": {"r41": -0.04}, "refractive_indices_for_light_polarised": {"across c": 1.766, "along c": 1.798}}, "ground_state": {"method": "r²SCAN", "program": "dft", "energy_above_hull_meV_per_atom": 0, "magnetic_order": "none"}, "notes_on_the_results": {"notes": ["The electrons' response keeps r²SCAN's own gap, which is about 3.3 eV on its k-mesh, though a mesh can miss the band edges. The cell is clamped, as above its acoustic resonances, so the part that a piezoelectric strain adds is left out.", "An assumed error of 0.06 eV/Å² in the force constants could change the largest r by about 0.02 pm/V.", "The product n³r is largest for about the same light and field as r.", "The ratio of n³r to the clamped permittivity along the field is largest for about the same light and field as r."]}, "run_times": {"this_property": ["r²SCAN DFPT Raman tensors and χ⁽²⁾ with their ground state (28 atoms, 18 k-points, 48-point k-mesh for the density and further k-points of its own for the field's response): 1.7 min on 16 vCPUs (Intel Xeon).", "r²SCAN DFPT Γ-point phonons, permittivity and Born charges with their ground state (28 atoms, 36 k-points, further k-points of its own for the field's response): 6 s on one H100 GPU.", "Together these used 28 vCPU-minutes and 6 s of an H100."]}}